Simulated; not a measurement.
{"formula": "Ti3Pt5", "space_group": "Fmmm", "property": "electric field gradients and quadrupole couplings", "method": {"name": "r²SCAN", "program": "dft", "known_error": "These runs use the DFT code's usual PAW data, as the ground state did."}, "notes": ["The gradients are for atoms at rest. Vzz is the tensor's principal value of largest size. A coupling is the size of eQVzz/h, for the isotope's tabulated quadrupole moment Q (Stone, IAEA, INDC(NDS)-0833, 2021). A site's number counts its element's sites in the structure's order.", "Spin–orbit coupling is left out, which can move the gradients at and beside Pt. In our tests it moved some heavy elements' by next to nothing, and Bi's in Bi₂Se₃ by over half.", "The gradients are those of the magnetic state, whose order, uneven filling of the orbitals or slight distortion can give a site a gradient or an asymmetry that the structure's symmetry forbids. Where it makes a site's atoms differ, the largest is given. An NQR line leaves out the hyperfine field of that order, which would split it.", "The remaining notes are on the crystal's structure and ground state.", "r²SCAN can give a metal moments that are too large, or that the real one lacks, and can choose the wrong order."], "caution": "Some of these results are doubtful; see the notes after them.", "values": {"sites": {"Ti1": {"Vzz_1e21_V_per_m2": 0.66, "asymmetry": 0.98, "isotope": "49Ti", "quadrupole_coupling_size_MHz": 3.93, "highest_NQR_line_MHz": 0.755}, "Ti2": {"Vzz_1e21_V_per_m2": 0.8, "asymmetry": 0.97, "isotope": "49Ti", "quadrupole_coupling_size_MHz": 4.75, "highest_NQR_line_MHz": 0.916}, "Pt1": {"Vzz_1e21_V_per_m2": -11.1, "asymmetry": 0.5, "Vzz_axis": "along b"}, "Pt2": {"Vzz_1e21_V_per_m2": -6.66, "asymmetry": 0.35, "Vzz_axis": "at 27° to its shortest bond (to Ti)"}}}, "structure": {"cell": {"a": 5.556, "b": 7.81, "c": 11.26}, "sites": [["Ti", "4a", 0, 0, 0], ["Ti", "8i", 0, 0, 0.2637], ["Pt", "4b", 0, 0, 0.5], ["Pt", "16j", 0.25, 0.25, 0.1273]], "relaxed_in": "r²SCAN", "starting_structure": "a calculated one from the Alexandria database"}, "ground_state": {"method": "r²SCAN", "program": "dft", "energy_above_hull_meV_per_atom": 68, "magnetic_order": "antiferromagnetic", "kind_of_order_is_decided_in_this_method": false}, "notes_on_the_results": {"notes": ["By Löwdin's projections in the DFT code, Pt1's d orbitals hold 8.99 electrons, and dxy + dx²−y² − (dxz + dyz)/2 − dz² is −0.02, with z along the axis of Vzz; Pt2's d orbitals hold 8.92 electrons, and dxy + dx²−y² − (dxz + dyz)/2 − dz² is −0.02, with z along the axis of Vzz. These counts move charge from anions to cations, so they compare only between sites with like neighbours, and to about 0.03 electron. A positive imbalance makes Vzz more positive, but uneven p orbitals, which aren't counted, often outweigh it.", "The gradient at Pt1 and Pt2 is what is left of large parts that cancel.", "At Ti1 and Ti2, a coarser mesh of k-points may change the gradient by up to a quarter, or by 0.04 × 10²¹ V/m² where it is small.", "We haven't compared a gradient at Pt1 and Pt2 with measurement, so the known error doesn't cover it.", "Where the asymmetry is near 1, Vzz's sign and axis say little.", "The remaining notes are on the crystal's structure and ground state.", "The crystal lies 68 meV per atom above another structure of this formula, a measured one (COD 1522192) in space group Ibam.", "The magnetic order is undecided, since the lowest states are too close to rank with confidence."]}, "run_times": {"this_property": ["r²SCAN single point with electric field gradients (16 atoms, 768 k-points, spin-polarised): 86 s on 16 vCPUs (Intel Xeon).", "r²SCAN single point with electric field gradients on a coarser k-mesh as a check (16 atoms, 480 k-points, spin-polarised): 70 s on 16 vCPUs (Intel Xeon).", "r²SCAN single point (16 atoms, 540 k-points, spin-polarised): 2.5 min on 16 vCPUs (Intel Xeon).", "Together these used 81 vCPU-minutes."]}}